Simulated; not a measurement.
{"formula": "K3Tl3CrBr8", "space_group": "C2/m", "property": "magnetic ground state among collinear orders", "method": {"name": "r²SCAN+U+rVV10 (U = 1 eV on Cr)", "program": "dft", "known_error": "On oxides and halides with a U in our tests, it told rightly whether a magnet has a net moment or is an antiferromagnet in 158 of 184, missed measured ordered moments by 0.3 μB on average, and gave an order to 10 of 11 that really have none. Its competing phases and elements may have used any of our builds. Put on one zero, their energies agreed within 0.13 meV per atom in nine of ten, but about one magnetic run in fifty ended in another state."}, "notes": ["The moments are spins alone, and a site's is that within a sphere whose radius is about 0.4 of its atom's shortest bond.", "The values with spin–orbit coupling rest on a further run, with no atom moved and the spins started along c. All the others leave it out.", "In our tests on five chlorides and bromides, the gap in r²SCAN with a U was up to 1.5 eV too narrow.", "With a U, an order of the d orbitals can distort a crystal far more than it really does."], "caution": "Some of these results are doubtful; see the notes after them.", "values": {"magnetic_order": "ferromagnetic", "kind_of_order_is_decided_in_this_method": false, "net_moment_μB_per_formula_unit": 4.0, "magnetisation_T": 0.085, "site_moments_μB": {"Cr": 3.62}, "with_spin_orbit": {"sizes_of_spin_moments_μB": {"Cr": 3.62}, "net_spin_moment_μB_per_formula_unit": 4.0}, "without_it_on_the_same_k_points": {"sizes_of_spin_moments_μB": {"Cr": 3.62}, "net_spin_moment_μB_per_formula_unit": 4.0}, "list_of_orders": [{"order": "spins opposed in none of the Cr–Cr pairs at 9.12 Å and all at 9.23 Å", "energy_meV_per_magnetic_atom": 0.0}, {"order": "spins opposed in 2/3 of the Cr–Cr pairs at 9.12 Å and all at 9.23 Å", "energy_meV_per_magnetic_atom": 0.0}, {"order": "parallel spins", "energy_meV_per_magnetic_atom": 0}, {"order": "spins opposed in 2/3 of the Cr–Cr pairs at 9.12 Å and none at 9.23 Å", "energy_meV_per_magnetic_atom": 0.2}]}, "structure": {"cell": {"a": 15.812, "b": 9.115, "c": 9.228, "beta": 124.68}, "sites": [["K", "2a", 0, 0, 0], ["K", "4e", 0.25, 0.25, 0], ["Tl", "2d", 0, 0.5, 0.5], ["Tl", "4f", 0.25, 0.25, 0.5], ["Cr", "2b", 0, 0.5, 0], ["Br", "4i", 0.2475, 0, 0.2418], ["Br", "4i", 0.2664, 0, 0.7695], ["Br", "8j", 0.0018, 0.2981, 0.8029]], "relaxed_in": "r²SCAN+U+rVV10 (U = 1 eV on Cr)", "starting_structure": "a calculated one from the Alexandria database"}, "ground_state": {"method": "r²SCAN+U+rVV10", "program": "dft", "energy_above_hull_meV_per_atom": 48}, "notes_on_the_results": {"notes": ["By their coarse meshes of k-points, the list's energies can be several meV off.", "The crystal's relaxation began in space group R-3m with 15 atoms in the primitive cell, and didn't keep that symmetry.", "The magnetic order is undecided, since the lowest states are too close to rank with confidence. One of them has opposed spins and no net moment, and the values are for another. The spins lie 9.1 Å or more apart and hardly couple, so they would be paramagnetic at all but the lowest temperatures.", "This is the lowest state found from six collinear starts. The list's distances and energies, per Cr, are from rougher runs with fewer k-points, on the structure relaxed from parallel spins. With the full k-points, and relaxed only where that promised a gain, the best other state lies within 0.1 meV per Cr of it. The gap depends on the order: in r²SCAN+U+rVV10 and on the same k-points, another state, with opposed spins and no net moment, has a gap that is 0.10 eV wider.", "The electrons with a U may settle in several states, and this is the lowest that a search found in this cell. The orbitals with a U have less symmetry than the starting structure, and the atoms were free to follow. A run that starts from free atoms' orbitals, with high parallel spins, ends instead in a metal. That lies 13 meV per atom above the lowest state that a search of the orbitals finds, with both on a starting guess that a learned potential had relaxed and DFT hadn't."]}}